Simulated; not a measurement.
{"step": "Ni(Me-amd)2* + O* → Ni(CH3NC(CH3)NCH2)(Me-amd)* + OH*", "abbreviations": {"Me-amd": "N,N'-dimethylacetamidinate, C4H9N2"}, "face": "Ni(111)", "about": "Part of a network of reactions for the thermal atomic layer deposition of Ni on itself. The slab was cut from the crystal at rev-vdW-DF2's lattice (a = 3.497 Å), and is 6.1 Å thick, with its lowest 50% of atoms held. It's a magnet in rev-vdW-DF2, with up to 0.7 μB on an atom, and the learned potentials that proposed its structures take no spin. In rev-vdW-DF2's tests of this slab with Cl, CO and an adatom, a finer k-mesh than the energies' moved an energy of adsorption by up to 0.01 eV (0.8%), a wider cell (where the site was the same) by 0.007 eV (0.4%), and more held layers by 0.01 eV (0.6%), where the percentages are of those energies' mean size. r²SCAN+rVV10 makes the clean slab a stronger magnet than rev-vdW-DF2 does (0.81 μB an atom against 0.65), and can stand apart on it: counted from CH₄ and H₂, it puts a C atom 0.48 eV higher, against at most 0.13 on the pure metals without spin.", "method": "Plane-wave PAW DFT in our DFT code. rev-vdW-DF2 made the structures and vibrations, from starts that learned potentials proposed, and r²SCAN+rVV10, optB88-vdW and RPBE are single points on those structures. optB88-vdW is close kin to rev-vdW-DF2, so their agreement shows little, and RPBE has no dispersion, so it binds large fragments too weakly. A star marks what is adsorbed. Each fragment is alone in its cell on a clean face, where a film that grows is crowded and rough. Energies are electronic, with no zero-point energy unless they say so. The slab is Ni100, with its lowest 50 atoms held, in a cell of 1.32 nm² by 22.5 Å, with a dipole correction. Its k-mesh is 2×2 shifted for structures and 2×2 shifted for energies, which are extrapolated from a Gaussian smearing of 0.2 eV. Each energy had a search for lower electronic states. rev-vdW-DF2's also tested for a magnet, and the other methods have spin only where it found one. Wavenumbers are with the slab held still, so by the reduced mass the stretch of a bond to one of its atoms is too low, by up to about half where that atom is much the lighter. Reactants and products are each at their lowest found, and apart, from runs that aren't among those timed here. For a metal complex that any cycle doses, a whole silane, H2, O2, O3 and N2O, that is only among the forms in which it lands from the gas. Atoms count as bonded within 1.22 times the sum of their covalent radii plus 0.1 Å, and hollows of different stacking aren't told apart.", "search": "The learned potential PET-MAD began 18 scans and 40 guesses with the bonds half made, and refined the lowest, which it also tried at 24 other places. Another learned potential climbed from 32 copies of the lowest tops. DFT tried 3 of the lowest paths, and a lower one may exist. Moves between sites and conformers are taken to be faster than the step. One calculator jumped between all these structures, which is the likely cause of any warning on its trajectory's energy.", "known_errors": ["Against 15 barriers of small molecules on Ru, Rh, Ir and NiAl, derived from measurements (three are those of functionals that match molecular beams, one of them RPBE), the mean absolute error was 0.41 eV (46% of the mean size) in rev-vdW-DF2, 0.50 (55%) in r²SCAN+rVV10, 0.35 (39%) in optB88-vdW and 0.16 (18%) in RPBE. On average rev-vdW-DF2 put the 7 from the gas 0.56 eV (77%) too low, the 5 splittings on the surface 0.29 eV (31%) too low and the 3 recombinations 0.28 eV (22%) too high. In rev-vdW-DF2, 29 differences between them of over 0.2 eV (0.87 on average) were 58% off, and 86% had the right sign. So rev-vdW-DF2 missed our pass mark (0.2 eV and 25%, with differences under 50% off and 85% right in sign). RPBE met it. Trends between faces are barely tested. No measured case had a halogen, a precursor or a large ligand, or was on Mo or a silicide.", "In all 26 whole reactions that were checked against tabulated enthalpies (of metal halides, carbonyls and RuO₄), all four methods put the way from the gaseous precursor to the film too far uphill, by a mean 1.6 to 1.9 eV a molecule (47% to 57% of the mean size). Their spread doesn't show this error, and how it's shared among the steps is unknown.", "A random 162 steps were searched again on PET-MAD alone, about three times as hard and from another seed. In rev-vdW-DF2 its top was over 0.1 eV lower (about 14% of a typical barrier) in 24, and that much higher in 11. Only 10 of the lower ones were converged saddles that lead to the products, and those were at most 0.5 eV lower.", "As a test of the program alone, VASP made r²SCAN+rVV10 single points on the same structures for 1099 steps of smaller fragments without spin. Its barriers differed from our DFT code's by a mean 0.004 eV (0.6% of their mean size), and by at most 0.03."], "outcome": "The top is a saddle that was converged on DFT's forces, with a negative curvature along its mode. DFT relaxations from its two sides gave the structures before and after it. Those could stop at 0.05 eV/Å, so either may be a shelf and no true minimum.", "top_above_the_reactants_eV": {"rev-vdW-DF2": 1.1, "r²SCAN+rVV10": 1.01, "optB88-vdW": 1.13, "RPBE": 1.23, "range": "0.22 eV, 20% of their mean size (0.12 eV without RPBE)"}, "reaction_energy_eV": {"rev-vdW-DF2": 0.0, "r²SCAN+rVV10": -0.11, "optB88-vdW": 0.04, "RPBE": 0.13, "range": "0.24 eV, of values near zero (0.15 eV without RPBE)", "signs": "differ"}, "rates": {"about": "By transition-state theory, at kT/h over the highest in free energy of the top and the two sides, with no tunnelling, diffusion or count of equivalent paths. Where two fragments meet, a constant is per site, and is to be multiplied by both coverages. The adsorbate's atoms vibrate harmonically on a rigid slab, with imaginary modes and those under 50 cm⁻¹ raised to that, which understates the entropy of what is loosely bound.", "°C": [200, 300, 400], "forward": {"rev-vdW-DF2_zero_point_change_to_the_top_eV": -0.16, "rev-vdW-DF2_prefactor_over_the_top_at_300_°C_per_s": "8.8e+12", "log10_rate_constant_per_s": {"rev-vdW-DF2": [2.8, 4.7, 6.0], "r²SCAN+rVV10": [3.8, 5.5, 6.7], "optB88-vdW": [2.5, 4.4, 5.7], "RPBE": [1.5, 3.6, 5.0], "range": [2.3, 1.9, 1.7], "range_without_RPBE": [1.3, 1.1, 1.0]}}, "backward": {"rev-vdW-DF2_zero_point_change_to_the_top_eV": -0.11, "rev-vdW-DF2_prefactor_over_the_top_at_300_°C_per_s": "6.9e+12", "log10_rate_constant_per_s": {"rev-vdW-DF2": [2.3, 4.1, 5.4], "r²SCAN+rVV10": [2.1, 4.0, 5.3], "optB88-vdW": [2.4, 4.2, 5.5], "RPBE": [2.3, 4.2, 5.5], "range": [0.3, 0.2, 0.2], "range_without_RPBE": [0.3, 0.2, 0.2]}}}, "in_rev-vdW-DF2": {"apart": {"Ni(Me-amd)2*": "Ni to 2 Ni; N to 1 Ni (×4); C to 1 Ni (×2)", "O*": "O to 3 Ni", "Ni(CH3NC(CH3)NCH2)(Me-amd)*": "Ni to 2 Ni; C to 1 Ni (×3); N to 1 Ni (×4)", "OH*": "O to 3 Ni"}, "along_the_path": {"before": {"eV_against_the_top_on_the_structures_mesh": -1.09, "parting_C28–H29_Å": 1.1, "forming_H29–O32_Å": 2.15, "bonded": "Ni to 2 Ni; N to 1 Ni (×4); C to 1 Ni (×2); O to 3 Ni"}, "top": {"eV_against_the_top_on_the_structures_mesh": 0.0, "parting_C28–H29_Å": 1.63, "forming_H29–O32_Å": 1.07, "bonded": "Ni to 2 Ni; N to 1 Ni (×4); C to 1 Ni (×2); O to 3 Ni"}, "after": {"eV_against_the_top_on_the_structures_mesh": -0.04, "parting_C28–H29_Å": 2.36, "forming_H29–O32_Å": 0.98, "bonded": "Ni to 2 Ni; N to 1 Ni (×4); C to 1 Ni (×2); O to 3 Ni"}}, "at_the_top": {"bonds_to_the_slab_Å": {"Ni1–Ni(s)": [2.48, 2.49], "N6–Ni(s)": [1.94], "C7–Ni(s)": [2.02], "N12–Ni(s)": [1.96], "N21–Ni(s)": [1.97], "C22–Ni(s)": [2.02], "N27–Ni(s)": [1.99], "O32–Ni(s)": [1.92, 1.93, 1.99]}, "own_bonds_Å": {"Ni1–N6": 1.97, "C2–N6": 1.47, "N6–C7": 1.45, "C7–C8": 1.51, "Ni1–N12": 1.89, "C7–N12": 1.44, "N12–C13": 1.46, "Ni1–N21": 1.88, "C17–N21": 1.46, "N21–C22": 1.45, "C22–C23": 1.51, "Ni1–N27": 1.99, "C22–N27": 1.46, "N27–C28": 1.36}, "bader_charge_e": -1.2, "bader_charges_e": {"Ni1": 0.73, "C2": 0.32, "N6": -0.96, "C7": 0.53, "C8": 0.02, "N12": -0.98, "C13": 0.31, "C17": 0.31, "N21": -0.98, "C22": 0.5, "C23": 0.02, "N27": -1.06, "C28": 0.29, "O32": -1.05}, "work_function_eV": {"clean": 5.34, "with_it": 3.74}, "d_band_centre_of_the_bonded_atoms_when_clean_eV": -1.46, "moment_of_the_cell_μB": {"clean": 64.57, "with_it": 61.99}, "largest_move_of_a_slab_atom_Å": 0.19, "wavenumbers_cm-1": "412i 90 92 100 132 158 164 170 181 184 198 227 235 244 251 259 267 277 297 304 309 313 321 329 339 352 356 392 409 419 443 472 515 533 540 553 563 570 617 715 720 837 839 893 956 987 995 1009 1038 1065 1069 1073 1080 1081 1111 1118 1131 1154 1175 1211 1223 1245 1339 1340 1376 1377 1382 1399 1400 1404 1406 1416 1416 1423 1428 1429 1436 1443 1897 2853 2856 2875 2881 2890 2925 2927 2944 2995 3000 3002 3006 3011 3028 3033 3036 3116", "structure_Å": "Ni1 0.00 0.00 2.11; C2 2.63 -1.35 2.96; H3 3.24 -0.45 2.82; H4 2.28 -1.39 4.01; H5 3.27 -2.22 2.75; N6 1.49 -1.29 2.04; C7 0.58 -2.42 2.02; C8 0.77 -3.54 3.03; H9 1.77 -3.98 2.92; H10 0.03 -4.33 2.86; H11 0.66 -3.15 4.06; N12 -0.70 -1.75 1.95; C13 -1.82 -2.30 2.71; H14 -2.04 -3.35 2.42; H15 -2.72 -1.71 2.51; H16 -1.60 -2.27 3.79; C17 1.84 2.27 2.71; H18 2.72 1.65 2.51; H19 2.08 3.30 2.40; H20 1.61 2.26 3.79; N21 0.71 1.74 1.94; C22 -0.55 2.45 2.02; C23 -0.71 3.56 3.03; H24 -1.71 4.02 2.93; H25 0.03 4.34 2.87; H26 -0.61 3.17 4.07; N27 -1.49 1.33 2.08; C28 -2.52 1.33 2.97; H29 -3.71 2.10 2.15; H30 -3.07 0.40 3.06; H31 -2.46 1.98 3.85; O32 -4.25 2.44 1.30; Ni(s) -0.73 -1.21 0.06; Ni(s) 0.75 1.17 0.05; Ni(s) 1.89 -1.08 0.15; Ni(s) 0.65 -3.21 0.16; Ni(s) -0.62 3.21 0.15; Ni(s) -1.82 1.02 0.14; Ni(s) -4.34 1.01 0.01; Ni(s) -5.60 3.23 0.07; Ni(s) -3.07 3.24 0.02"}}, "notes": ["Whatever has over nine atoms other than H is in a wider cell than the rest. Each energy is taken against its own cell's clean slab."], "doubts": ["Some of these results are doubtful; see the notes after them."], "notes_on_the_results": {"doubts": ["The top changes the cell's moment by -2.6 μB in rev-vdW-DF2, but by -0.4 in r²SCAN+rVV10, so their magnetic states may differ."]}, "run_times": ["a search for a fragment's poses with the learned potential PET-MAD (131 atoms): 3,185 s on 16 vCPUs (AMD EPYC).", "a search for a step's saddles with the learned potential PET-MAD (132 atoms): 3,389 s on 16 vCPUs (AMD EPYC).", "rev-vdW-DF2 search for a saddle and its ends in our DFT code, with the learned potential PET-MAD choosing the steps (132 atoms): 10,403 s on 16 vCPUs (Intel Xeon).", "rev-vdW-DF2 relaxation of a slab in our DFT code (100 atoms): 535 s on 16 vCPUs (Intel Xeon).", "rev-vdW-DF2 single point on a slab in our DFT code, with a search for lower electronic states, 3 runs (100 to 132 atoms): 273 to 334 s each on 16 vCPUs (AMD EPYC, Intel Xeon).", "r²SCAN+rVV10 single point on a slab in our DFT code, with a search for lower electronic states, 2 runs (100 to 132 atoms): 543 to 941 s each on 16 vCPUs (AMD EPYC).", "optB88-vdW single point on a slab in our DFT code, with a search for lower electronic states, 2 runs (100 to 132 atoms): 272 to 491 s each on 16 vCPUs (AMD EPYC, Intel Xeon).", "RPBE single point on a slab in our DFT code, with a search for lower electronic states, 2 runs (100 to 132 atoms): 229 to 262 s each on 16 vCPUs (AMD EPYC).", "searches for saddles and their ends with a learned potential, and not DFT (132 atoms): 20 s on one shared H100.", "rev-vdW-DF2 force constants of an adsorbate by finite differences in our DFT code, 6 runs (132 atoms): 1,680 to 4,537 s each on 16 vCPUs (AMD EPYC, Intel Xeon)."]}